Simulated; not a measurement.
{"formula": "C7H5ClN2O2", "space_group": "P-1", "property": "orbital make-up of the electronic states", "method": {"name": "r²SCAN+rVV10, with Löwdin's projections of the states", "program": "our DFT code", "known_error": "In our tests on 61 crystals, our DFT code and VASP agreed within 0.05 eV on a centre and 1 point on a share nine times in ten, but another choice of orbitals often changes a share by 10 to 60% of itself, and typically moves a centre by 0.1 eV, or by 0.3 for an early metal's d and 0.7 for a metal's p."}, "notes": ["Our DFT code projects the states on free atoms' orbitals, made orthogonal by Löwdin's method, and our own script averages over energy, so counts and shares are approximate.", "A shell's centre is the mean energy of the middle 80% of its filled states, over all its element's atoms, and its marks are the means around their 10% and 90% points. Its count includes its share of the bonds, so a formally empty shell has one too.", "What a shell has below the lowest energy that is counted, as in the 2s bands of N, O and F, is left out, so its count can be short.", "Energies are from the valence-band top, and states are counted down to −12 eV. A shell may have gaps between its marks, so its centre is a mean and needn't be a level. Weight in a distant band can pull a mark far out, and the centre too.", "The shares of the highest filled and the lowest empty state are means over any states that are degenerate with them. Those within 0.3 eV can differ, since a flatter band nearby can outweigh that state.", "The rest of the states lies in shells that aren't named, such as most elements' outer s, or in no orbital, as between the atoms.", "The remaining notes are on the crystal's structure and ground state.", "In a crystal of molecules, the gap in r²SCAN+rVV10 was typically 35 to 45% narrower than by G₀W₀ in our tests."], "structure": {"cell": {"a": 5.961, "b": 7.75, "c": 9.119, "alpha": 68.99, "beta": 73.66, "gamma": 86.26}, "sites": [["C", "2i", 0.088, 0.2248, 0.4144], ["C", "2i", 0.0854, 0.7364, 0.3459], ["C", "2i", 0.1057, 0.1869, 0.5735], ["C", "2i", 0.1181, 0.6747, 0.5974], ["C", "2i", 0.1393, 0.7369, 0.1859], ["C", "2i", 0.2356, 0.227, 0.1432], ["C", "2i", 0.2353, 0.5989, 0.7232], ["H", "2i", 0.0775, 0.1687, 0.1382], ["H", "2i", 0.1631, 0.623, 0.8384], ["H", "2i", 0.2406, 0.378, 0.0903], ["H", "2i", 0.3668, 0.5869, 0.4204], ["H", "2i", 0.3903, 0.1754, 0.0778], ["O", "2i", 0.2486, 0.1688, 0.3086], ["O", "2i", 0.4137, 0.5102, 0.7041], ["N", "2i", 0.1775, 0.7365, 0.0542], ["N", "2i", 0.2154, 0.653, 0.4499], ["Cl", "2i", 0.3195, 0.0697, 0.6533]], "relaxed_in": "r²SCAN+rVV10", "starting_structure": "a measured one from the Crystallography Open Database"}, "values": {"filled_shells": {"C 2p": {"electrons_per_atom": 2.4, "centre_eV": -5.55, "lower_mark_eV": -9.2, "upper_mark_eV": -1.4}, "H 1s": {"electrons_per_atom": 0.6, "centre_eV": -6.1, "lower_mark_eV": -9.9, "upper_mark_eV": -2.4}, "O 2p": {"electrons_per_atom": 4.3, "centre_eV": -4.35, "lower_mark_eV": -8.0, "upper_mark_eV": -0.9}, "N 2p": {"electrons_per_atom": 3.5, "centre_eV": -5.0, "lower_mark_eV": -9.4, "upper_mark_eV": -1.9}, "Cl 3p": {"electrons_per_atom": 5.0, "centre_eV": -3.75, "lower_mark_eV": -7.1, "upper_mark_eV": -1.5}}, "shares_within_0.3_eV_of_the_valence_band_top_percent": {"C 2p": 36, "O 2p": 25, "N 2p": 18, "Cl 3p": 16, "H 1s": 3, "the rest": 2}, "shares_within_0.3_eV_of_the_conduction_band_bottom_percent": {"C 2p": 53, "N 2p": 24, "O 2p": 18, "the rest": 4}, "shares_of_the_highest_filled_state_percent": {"C 2p": 35, "O 2p": 25, "Cl 3p": 19, "N 2p": 17, "H 1s": 2, "the rest": 1}, "shares_of_the_lowest_empty_state_percent": {"C 2p": 51, "N 2p": 28, "O 2p": 16, "H 1s": 1, "the rest": 4}}, "ground_state": {"method": "r²SCAN+rVV10", "program": "our DFT code", "energy_above_hull_meV_per_atom": 395, "magnetic_order": "none"}, "notes_on_the_results": {"notes": ["The remaining notes are on the crystal's structure and ground state.", "Its volume ends 8% smaller than in the measured structure from which it began. The calculation leaves out thermal and zero-point expansion."]}, "run_times": {"this_property": ["Our DFT code, r²SCAN+rVV10 single point with density of states (34 atoms, 60 k-points, 560-point k-mesh for the density of states): 1.7 min on 16 vCPUs (Intel Xeon)."]}}